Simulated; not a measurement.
{"formula": "Sr2YAlTe5", "space_group": "Cmc2_1", "property": "point defect", "of": {"defect": "Pr on Y's site"}, "method": {"name": "HSE06 supercell at one k-point, with the atoms held where r²SCAN+rVV10 left them after a search in PBEsol, and corrected for its size, with the 4f electrons of Pr held in the core, as many as Pr³⁺ has", "program": "VASP 6.6.1, with our DFT code for the band gap and the permittivities, and pydefect 0.10.1 for the correction", "known_error": "This sort of defect wasn't checked systematically, but donors' levels deeper than 0.1 eV were 0.3 eV from measured ones on average, and anion vacancies' 0.5 eV; any level at which the 4f shell of Pr gains or loses an electron is missing, and so is any charge that needs one."}, "notes": ["Charges from +2 to −2 were calculated, in a supercell of 54 atoms whose images lie 11.9 Å apart. There, at one mean-value k-point, away from Γ, VASP relaxed 16 defect structures with PBEsol, and then, with r²SCAN+rVV10, the best at each charge that the defect held. A relaxation stops, often at its first step in the second functional, once it is predicted to gain under 4 meV more in the first or 8 meV in the second, and that gain is counted. One that runs out of steps may have up to 50 meV left. The size correction (after Kumagai and Oba) uses a static permittivity of 13.4 to 14.5 by axis.", "The 4f electrons of Pr are held in the core, so any band edge, level or trapping that they would bring is left out.", "An electron that might trap itself beside it wasn't sought. Only the nearest neighbours are listed, so longer bonds may be left out.", "The remaining notes are on the crystal's structure and ground state.", "The gap in r²SCAN+rVV10 is typically 20 to 30% too narrow, by our tests.", "With spin–orbit coupling a gap in r²SCAN+rVV10 is usually too narrow, so it needn't be nearer the real one than the gap without."], "values": {"host_band_gap_eV": 1.76, "stable_charges": [0], "transition_levels": []}, "structure": {"cell": {"a": 4.361, "b": 19.802, "c": 13.788}, "sites": [["Sr", "4a", 0, 0.1196, 0], ["Sr", "4a", 0, 0.1237, 0.3566], ["Y", "4a", 0, 0.2044, 0.6563], ["Al", "4a", 0, 0.4393, 0.255], ["Te", "4a", 0, 0.0429, 0.6451], ["Te", "4a", 0, 0.2945, 0.0046], ["Te", "4a", 0, 0.3124, 0.3172], ["Te", "4a", 0, 0.3554, 0.6767], ["Te", "4a", 0, 0.5014, 0.4177]], "relaxed_in": "r²SCAN+rVV10", "starting_structure": "a calculated one from the Alexandria database"}, "ground_state": {"method": "r²SCAN+rVV10", "program": "our DFT code", "energy_above_hull_meV_per_atom": 9, "magnetic_order": "none"}, "notes_on_the_results": {"notes": ["VASP then ran HSE06 on one of the defect's structures and on the perfect cell, with the atoms held. Those are the states that were stable in r²SCAN or might become so, and the hybrid hasn't tested any other charge. The valence-band top is the perfect cell's highest level, moved by r²SCAN's step from its k-point to the true top, and the gap of 1.8 eV is HSE06's by our DFT code. These values leave out spin–orbit coupling, which narrows the ground state's gap by 0.24 eV.", "The defect is neutral at every Fermi level, with no level found in the gap. No positive state was found to be stable in the gap. No negative state was found to be stable in the gap.", "Counting from the valence-band top, the study from r²SCAN+rVV10's energies, in the same gap, has no level in the gap.", "At a charge of 0, it has 6 Te at 3.09 to 3.31 Å, where Y had 6 Te at 3.00 to 3.20 Å."]}, "run_times": {"this_property": ["Our DFT code, r²SCAN single point, 2 runs (18 atoms): 27 s (20 k-points) and 69 s (80 k-points) on 4 vCPUs (AMD EPYC).", "Our DFT code, r²SCAN single point with band energies (18 atoms, 20 k-points, bands at 54 k-points): 29 s on 16 vCPUs (AMD EPYC).", "Our DFT code, r²SCAN single point with band energies, 3 runs (18 atoms): from 31 s (20 k-points, bands at 10 k-points) to 64 s (60 k-points, bands at 4 k-points) on 4 vCPUs, summing to 2.1 min.", "Our DFT code, HSE06 single point (18 atoms, 24 k-points): 4.6 min on 32 vCPUs (Intel Xeon).", "Our DFT code, r²SCAN DFPT Γ-point phonons, permittivity and Born charges with their ground state (18 atoms, 24 k-points, 162-point k-mesh for the density and further k-points of its own for the field's response): 4.7 min on 16 vCPUs (Intel Xeon).", "pydefect, finite-size charge corrections, 16 runs: 1 to 3 s each on 4 vCPUs, summing to 34 s.", "Its runs, timed or not, include those on the perfect crystal, and the semilocal search for the defect's structures."]}}